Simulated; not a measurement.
{"formula": "HfNiSi3", "space_group": "Cmmm", "property": "plasma frequency and Fermi velocity", "method": {"name": "r²SCAN", "program": "The DFT code and BoltzTraP2 26.3.1", "known_error": "In our tests on 28 metals, its plasma frequencies missed the measured ones by 13% in the median and were mostly too high, most of all in the magnets Fe and FeSn, at 1.7 and 2.6 times the measured."}, "notes": ["BoltzTraP2 interpolated the bands from 1072 irreducible k-points. The sums over the Fermi surface are at 300 K, without spin–orbit coupling. The plasma frequency is Drude's, unscreened. All electrons are taken to have one mean free path λ, which isn't calculated. Correlations that make electrons heavier are left out."], "structure": {"cell": {"a": 3.882, "b": 20.124, "c": 3.762}, "sites": [["Hf", "4i", 0, 0.1731, 0], ["Ni", "4j", 0, 0.3863, 0.5], ["Si", "4i", 0, 0.4422, 0], ["Si", "4j", 0, 0.0584, 0.5], ["Si", "4j", 0, 0.2797, 0.5]], "relaxed_in": "r²SCAN", "starting_structure": "a calculated one from the Alexandria database"}, "values": {"plasma_frequency_eV": 3.32, "rms_fermi_velocity_1e5_m_per_s": 5.94, "resistivity_times_mean_free_path_1e-16_ohm_m2": 28.4, "lowest_plasma_frequency_eV": 2.24, "highest_plasma_frequency_eV": 3.86, "resistivity_times_mean_free_path_along_best_axis_1e-16_ohm_m2": 21.6, "resistivity_times_mean_free_path_along_worst_axis_1e-16_ohm_m2": 51.2}, "ground_state": {"method": "r²SCAN", "program": "dft", "energy_above_hull_meV_per_atom": 31, "magnetic_order": "none"}, "notes_on_the_results": {"notes": ["The plasma frequency is 3.86 eV along a, 3.61 along c and 2.24 along b, with a root mean square of 3.32. On their own k-mesh, these sums have 0.18 states per eV and atom at the Fermi level.", "The resistivity times λ is 21.6 × 10⁻¹⁶ Ω m² along a, 25.2 along c and 51.2 along b, with a harmonic mean of 28.4.", "The remaining notes are on the crystal's structure and ground state.", "The crystal's relaxation began in space group P2/m with 10 atoms in the primitive cell, and ended within 0.03 Å of the higher symmetry of space group Cmmm."]}, "run_times": {"this_property": ["r²SCAN single point with band energies, 5 runs (10 atoms, 288 k-points): from 8 s (bands at 140 k-points) to 18 s (bands at 1,072 k-points) on 16 vCPUs (AMD EPYC), summing to 65 s.", "BoltzTraP2, band interpolation and Boltzmann transport, 3 runs (10 atoms): from 3 s (4 bands, 140 irreducible k-points) to 7 s (5 bands, 1,072 irreducible k-points) on 4 vCPUs (AMD EPYC), summing to 15 s.", "Together these used 18 vCPU-minutes."]}}